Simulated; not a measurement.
{"formula": "Li2Ca3Cl8", "space_group": "Cmce", "property": "effective masses", "method": {"name": "r²SCAN+rVV10 without spin–orbit coupling or phonons, as the bare bands' conductivity masses, averaged over each edge's carriers at 300 K", "program": "The DFT code and BoltzTraP2 26.3.1", "known_error": "We have no test on bands as narrow as its holes', whose masses depend strongly on the functional, and whose real carriers often hop as small polarons, while in our tests the electrons' masses of 12 semiconductors were 8% off HSE06's."}, "notes": ["A carrier's mass is the harmonic mean over directions.", "The distance to the next band is the least at one k-point, among the states within 0.1 eV of the edge.", "Coordinates of k are in the reciprocal axes of the conventional cell.", "The remaining notes are on the crystal's structure and ground state.", "The gap of a halide in r²SCAN+rVV10 is typically 25 to 35% too narrow, by our tests."], "values": {"electron_mass_mₑ": 1.3, "electron_masses_by_direction_mₑ": {"along a": 0.85, "along b": 1.5, "along c": 1.9}, "electron_density_of_states_mass_mₑ": 1.8, "effective_density_of_conduction_states_at_300_K_per_cm3": 6.1e+19, "conduction_bottom_at": "Γ", "distance_to_the_next_conduction_band_eV": 0.0, "hole_mass_mₑ": 3.0, "hole_masses_by_direction_mₑ": {"along b": 1.2, "along c": 7.6, "along a": 48}, "hole_density_of_states_mass_mₑ": 7.8, "effective_density_of_valence_states_at_300_K_per_cm3": 5.5e+20, "valence_top_at": "near k = (0.56, 0, 0)", "distance_to_the_next_valence_band_eV": 0.0}, "structure": {"cell": {"a": 8.061, "b": 14.956, "c": 10.864}, "sites": [["Li", "8f", 0, 0.1129, 0.3929], ["Ca", "4a", 0, 0, 0], ["Ca", "8e", 0.25, 0.3481, 0.25], ["Cl", "8f", 0, 0.0198, 0.7485], ["Cl", "8f", 0, 0.2308, 0.2494], ["Cl", "16g", 0.2478, 0.1235, 0.9966]], "relaxed_in": "r²SCAN+rVV10", "starting_structure": "a calculated one from the Alexandria database"}, "ground_state": {"method": "r²SCAN+rVV10", "program": "dft", "energy_above_hull_meV_per_atom": 36, "magnetic_order": "none"}, "notes_on_the_results": {"notes": ["The valence band comes within 0.02 eV of its top at Γ too."]}, "run_times": {"this_property": ["r²SCAN+rVV10 single point with band energies, 6 runs (26 atoms, 3×3×3 k-mesh): from 28 s (bands at 24 k-points) to 94 s (bands at 320 k-points) on 16 vCPUs (Intel Xeon), summing to 5.4 min.", "r²SCAN+rVV10 single point with band energies (26 atoms, 3×3×3 k-mesh, bands at 1 k-point): 25 s on 4 vCPUs (Intel Xeon).", "BoltzTraP2, band interpolation and Boltzmann transport (26 atoms, 13 bands, 467 irreducible k-points): 10 s on 4 vCPUs (Intel Xeon).", "Together these used 89 vCPU-minutes."]}}